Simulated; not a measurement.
{"series": "The residual resistivity of silicides with Cu on sites of the other element, about 12 for each 100 of all the crystal's sites", "what_changes": "the host", "about": "These values are gathered from the members' own records, and the series may have further members that aren't given here. A pair of members is compared in the methods that have both. The methods disagree on it if two put it in opposite orders, each by more than any stated margin, and it's otherwise too close to tell if one is within that margin. Signs are counted likewise. A percentage is null where the mean size is within the margin. Agreement between methods doesn't show that they're right.", "quantities": [{"quantity": "the residual resistivity, in µΩ·cm", "methods_and_checks": ["The Kubo–Greenwood formula on plane-wave DFT in VASP, with our own extrapolation from an added scattering rate η to none, in three random supercells of about 200 sites, with their atoms at rest after relaxations by a learned potential and then PBEsol. The cells' scatter leaves a value unsure by several per cent or more, in all the methods alike, so close members' order is unsure. We didn't calculate whether a crystal would hold so much disorder. We compared about 680 of our results with about 3 defects for each 100 sites, in PBEsol, with the dilute limit by another method and program, which they needn't match exactly. In hosts with ample carriers, about 530 defects with no spin gave a median of 0.99 times that limit, with four fifths between 0.78 and 1.22 times, and all between 0.3 and 2.5. Another 70 weak scatterers, whose limit is under 5 µΩ·cm, gave 0.8 to 2.3 times, and 34 that were run with spin 0.2 to 1.9. In semimetals and other hosts with few carriers, 46 gave 0.1 to 3.3 times. That leaves out the cases that we call unresolved and ten whose guests lay in another place, and no larger amount was compared. The functionals share these errors, so their spread is no bound on them. This method narrowly passed its lab check on crystals. r²SCAN (or PBEsol, for three with moments) was off by a factor of 1.32 on average, where our limit for passing is 1.35, against the measured residual resistivities of 21 crystals with 2 to 26% of vacancies or solutes. It gave 0.6 to 1.3 times the measured value, but 3.5 times for one nitride whose perfect crystal is unstable. It put in the right order all ten pairs that differ only in amount, and whose measured values differ by over 20%. None had interstitials or exchanged atoms, and none was of NiAl, TiN, Ru, Mo, Rh or Ir."], "members": [{"member": "CoSi2 (fluorite), with 12.1 for each 100 of all its sites, which is 36% of its Co sites", "note": "In r²SCAN and PBEsol a higher range of η moves the value by over 20%.", "r²SCAN": 19.4, "PBEsol": 23.8, "LDA": 25.0}, {"member": "NiSi (MnP type), with 12.0 for each 100 of all its sites, which is 24% of its Ni sites", "note": "A cell changed its shape by 3%, which a film's surroundings might not allow.", "r²SCAN": 16.7, "PBEsol": 15.5, "LDA": 15.2}], "agreement": {"margin": 2.0, "all methods": {"on_each_member's_sign": {"agree": 2, "disagree": 0}, "on_each_pair's_order": {"agree": 1, "disagree": 0}}, "PBEsol against r²SCAN": {"on_each_member's_sign": {"agree": 2, "disagree": 0}, "on_each_pair's_order": {"agree": 1, "disagree": 0}, "mean_difference": 1.6, "mean_absolute_difference_as_percent_of_the_mean_size": 15.5, "mean_absolute_difference_in_changes_between_members_as_percent_of_their_mean_size": 207.4}, "LDA against r²SCAN": {"on_each_member's_sign": {"agree": 2, "disagree": 0}, "on_each_pair's_order": {"agree": 1, "disagree": 0}, "mean_difference": 2.05, "mean_absolute_difference_as_percent_of_the_mean_size": 19.7, "mean_absolute_difference_in_changes_between_members_as_percent_of_their_mean_size": 263.0}}}]}